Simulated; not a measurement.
{"property": "XPS core-level shifts at a defect", "host": "monoclinic HfO₂", "formula": "HfO2", "space_group": "P2_1/c", "defect": "an interstitial H", "symbol": "H_i(+1)", "charge": 1, "series": ["Core-level shifts of the host's atoms around an interstitial guest in monoclinic HfO₂"], "method": "Every value is calculated by DFT, and not measured, in the plane-wave PAW program VASP 6.6.1. The cell has 144 sites, on a lattice from r²SCAN in our DFT code, with one mean-value k-point, a cutoff of 410 eV and the PAW files H, Hf_sv_GW and O. The start is the lowest state of this charge in an earlier search of many sites, shapes and spins, in r²SCAN and HSE06. Its relaxation is in the meta-GGA r²SCAN, as a closed shell. That state's bonds, charges and core levels are used to choose at most three atoms, within 5.5 Å of the defect. On that structure, r²SCAN, the screened hybrid HSE06 and the GGA PBEsol give each one's binding energy as the difference of two total energies (ΔSCF), without and with a whole core hole. Its electron leaves the cell, the valence electrons relax, and the atoms and the other core electrons are held. The hole has no spin, and there is no spin–orbit coupling. Such an energy holds a constant of the PAW file, so only its shift is given, from a reference in the same supercell. Our own code aligns each cell with the perfect one by its far atoms' core levels, and takes out the potential of a charged defect's images, as Kumagai and Oba's point charges (Phys. Rev. B 89, 195205) in the crystal's calculated static permittivity. Bader charges are from critic2, with the smooth valence density summed in the whole density's basins, so they can differ from all-electron ones. The warm-ups start from neutral atoms' density, which in a charged cell draws a harmless warning from VASP's mixer (BRMIX).", "definitions": "A positive shift is to a higher binding energy. It's that between two peaks of one sample, with one Fermi level, in the limit of few defects. A defect that moves the Fermi level also moves all the peaks together, which isn't counted. A charged defect's own potential is counted, with no screening by free carriers or by a nearby defect of the other sign. The initial-state part is from the Kohn–Sham core level in the ground state, and the screening part is the rest, which is negative where the electrons screen the hole better than at the reference. The final state is the one that an SCF with a closed shell reached, and there are no satellites, widths or intensities. Few atoms lie beside a dilute defect, so a shift doesn't show that its peak could be seen. A small v is a vacancy.", "lab_check": "This method missed its lab check, whose mark was a mean miss of 25%. On 36 shifts of a host's atom with one or two known bonds changed, r²SCAN's mean miss was 0.63 eV, or 56% of the measured shifts' mean size (59% in HSE06 and 52% in PBEsol). Of the 34 that were measured at 0.3 eV or more, it gave 33 the right sign and 1 almost no shift, but it gave the smaller shift of Si–H in silicon the wrong sign. All are lines of O, C, Si, Ge or As, so no metal's line was checked, and none was measured at a lone defect in a bulk crystal. They are of the same bond at a surface, at an interface or in a film, where its strain, screening and charge differ. Our shift was too large in 13 of the 14 where our defect was charged (mostly O–H), and too small in 15 of the 22 where it was neutral. On 6 shifts between two forms of a guest, mostly in heavily doped or implanted samples, r²SCAN's mean miss was 2.55 eV (89%), with every sign right. Most of that miss is from two shifts in SiO₂ between forms of opposite charge, which it made about 2.5 times too large.", "known_error": "In our tests in r²SCAN, a cell about twice as large moved 35 shifts at 16 charged defects by a mean 0.02 eV (1.5% of their mean size) and at most 0.08, and 12 shifts at 6 neutral ones by a mean 0.04 eV (6%) and at most 0.15, at a deep defect in silicon. A cutoff of 600 eV with harder PAW files for the light elements moved 20 shifts by a mean 0.01 eV (0.7%). Like atoms' core levels in the perfect cells differ by up to 0.04 eV, and mostly by under 0.01, so a shift of under 0.1 eV means little. Searching 61 defects again, with three times the random moves, found a lower state at 7 of their 183 stable charges (4%).", "notes": ["H has no core level.", "In our tests on a few gas molecules, this PAW file for Hf, with its frozen core, made Hf 4f shifts from the HfO₂ molecule's line about 0.3 eV (19%) larger than all-electron ΔSCF's in PySCF.", "In the lab check, r²SCAN gave this defect's O with 1 H at 0.98 Å and 3 Hf at 2.18 to 2.28 Å a 1s shift of +2.29 eV from the host's mean line."], "lines": [{"line": "O 1s", "atom": "O2", "which": "an O that is bonded to H, and is on or near a site of its own, 1.0 Å from the nearest part of the defect", "neighbours_in_r²SCAN": "1 H at 0.98 Å and 3 Hf at 2.18 to 2.28 Å", "Bader_charge_in_r²SCAN_e": -1.34, "against": "the line of O on the same kind of site in the perfect crystal", "shift_eV": {"r²SCAN": 2.54, "HSE06": 2.58, "PBEsol": 2.35}, "shift_from_the_mean_line_of_all_its_sites_eV": {"r²SCAN": 2.29, "HSE06": 2.32, "PBEsol": 2.11}, "agreement_between_methods": "The three methods agree on the sign. They span 0.23 eV, or 9% of their mean size.", "parts_in_r²SCAN_eV": {"initial_state": 1.84, "screening": 0.7}, "alignment_and_images_included_in_r²SCAN_eV": 0.2, "reference_sites_in_r²SCAN": [{"share": 0.5, "neighbours": "4 Hf at 2.14 to 2.25 Å", "Bader_charge_e": -1.35, "shift_from_the_mean_eV": 0.24}, {"is_this_atom's": true, "share": 0.5, "neighbours": "3 Hf at 2.04 to 2.14 Å", "Bader_charge_e": -1.29, "shift_from_the_mean_eV": -0.24}]}, {"line": "Hf 4f", "atom": "Hf5", "which": "the Hf whose bonds the defect changes most, or one of several such, which is on or near a site of its own, 2.3 Å from the nearest part of the defect", "neighbours_in_r²SCAN": "7 O at 2.07 to 2.18 Å and 1 H at 2.35 Å", "Bader_charge_in_r²SCAN_e": 2.64, "against": "the line of Hf in the perfect crystal", "shift_eV": {"r²SCAN": 0.37, "HSE06": 0.38, "PBEsol": 0.35}, "agreement_between_methods": "The three methods agree on the sign. They span 0.03 eV, or 8% of their mean size.", "parts_in_r²SCAN_eV": {"initial_state": 0.36, "screening": 0.01}, "alignment_and_images_included_in_r²SCAN_eV": 0.2, "reference_sites_in_r²SCAN": [{"neighbours": "7 O at 2.04 to 2.25 Å", "Bader_charge_e": 2.65}]}], "structure_in_r²SCAN": {"shape": "One H lies between the sites, with 1 O at 0.98 Å.", "largest_force_eV_per_Å": 0.02, "triplet_above_the_closed_shell_at_this_structure_and_k_point_eV": 4.7, "nearest_and_most_shifted_atoms": {"columns": "atom, x, y and z (Å from the defect's middle), Bader charge (e), and initial-state shift (eV; Hf 4f and O 1s) from its own site in the perfect crystal, or for one of the defect's own atoms from its reference", "rows": ["H1 0.000 0.000 0.000 +0.64 –", "O2 -0.362 0.773 0.485 -1.34 +1.84", "O3 -0.962 -1.610 -0.363 -1.31 +0.33", "O4 1.373 -1.264 1.326 -1.36 +0.26", "Hf5 -2.310 -0.208 0.359 +2.64 +0.36", "O6 1.808 -1.180 -1.275 -1.36 +0.21", "Hf7 0.330 0.233 2.585 +2.65 +0.34", "Hf8 0.818 2.521 -0.122 +2.66 +0.41", "O9 0.028 1.793 -1.986 -1.30 +0.18", "O10 -1.425 -0.800 2.232 -1.30 +0.21", "O11 1.822 1.406 1.542 -1.35 +0.26", "Hf12 0.746 -2.767 -0.079 +2.65 +0.20", "O13 2.333 1.321 -1.064 -1.35 +0.19", "Hf14 1.194 0.282 -2.721 +2.65 +0.14", "Hf15 2.977 -0.153 0.354 +2.65 +0.19", "O16 -0.535 -0.806 -2.974 -1.29 +0.15", "O17 -3.312 -1.218 -1.262 -1.35 +0.33", "O18 -3.767 -1.307 1.345 -1.34 +0.34", "O19 1.827 3.981 -1.284 -1.34 +0.35"]}, "primitive_cell_Å": ["5.1136 0.0000 -0.0068", "0.0000 5.1816 0.0000", "-0.8647 0.0000 5.2237"], "supercell_matrix": [[-1, 2, -1], [1, 2, 1], [2, -1, -1]], "nearest_image_Å": 12.4}, "run_times": ["r²SCAN relaxation in VASP, with core levels, a triplet's single point and Bader charges (145 atoms): 1,088 s on 16 vCPUs (AMD EPYC).", "r²SCAN relaxation of the perfect cell in VASP, with core levels and Bader charges (144 atoms): 341 s on 16 vCPUs (AMD EPYC).", "r²SCAN single point in VASP, and its Bader charges in critic2, 2 runs (144 to 145 atoms): 269 to 274 s each on 16 vCPUs (AMD EPYC).", "r²SCAN single points without a core hole and with each, in VASP, from a semilocal warm-up, 3 runs (144 to 145 atoms): 580 to 891 s each on 16 vCPUs (AMD EPYC).", "HSE06 single point without a core hole, in VASP, from a semilocal warm-up, 2 runs (144 to 145 atoms): 1,096 to 1,585 s each on 16 vCPUs (Intel Xeon).", "HSE06 single point with a core hole, in VASP, from a semilocal warm-up, 5 runs (144 to 145 atoms): 1,254 to 1,667 s each on 16 vCPUs (AMD EPYC, Intel Xeon).", "PBEsol single points without a core hole and with each, in VASP, from a semilocal warm-up, 3 runs (144 to 145 atoms): 370 to 549 s each on 16 vCPUs (AMD EPYC).", "PBEsol single point without a core hole, in VASP, from a semilocal warm-up (144 atoms): 222 s on 16 vCPUs (AMD EPYC)."]}